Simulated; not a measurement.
{"material": "amorphous SiO₂/largely crystalline HfO₂ with an oxide layer of 50% Ag and 50% Tl", "family": "dipole layers between amorphous silica and largely crystalline hafnia", "design": {"dopant": "Ag", "codopant": "Tl", "share": 50}, "added_cations_1e14_per_cm2": {"Ag": 3.63, "Tl": 3.63}, "method": "Learned potentials made this structure. NEP89 quenched the two films, and PET-MAD relaxed them, and then, with every mass set to 25 u, melted the middle of the stack at 5000 K, held it at 3200 K for 4.5 ps, cooled it to 1400 K in 9 ps and then to 100 K, and relaxed it. r²SCAN at 500 eV (PAW, Γ point, dipole correction) then relaxed it for up to 12 steps, towards 0.12 eV/Å. Atoms tagged 0 stayed where the potentials put them, and those tagged 2 moved as one body. The undoped stacks' and crystalline oxides' values were calculated beforehand in the DFT code, with the same PAW files. A threshold shift is the vacuum step of a blank, which is the same stack with a layer of HfO₂, less this stack's.", "check_against_measurements": "This method missed its check: for six elements, differences between mean shifts were 0.32 V off, where 0.25 was allowed and predicting no change gives 0.44. That supports a large change's direction, and not its size. The other quantities are unchecked. No measured shift was compared for Ag. No measured shift was compared for Tl.", "limits": "There is no silicon channel, gate metal or fixed charge, and the layer was put at the interface by hand. The potentials have no explicit long-range electrostatics. PET-MAD's energies favour large dipoles more than r²SCAN's do, so it probably exaggerates differences between layers. The slab's free faces can set its gap. The melt's height is fixed by an assumed volume for each oxide, which the added thickness mostly repeats.", "note": "This is one small glass. Its step scatters from glass to glass by 0.6 to 1.2 V, depending on the layer, so only the mean of many is a prediction. A state's shares are as the DFT code divides it among the atoms, and another division would give other shares.", "zero_of_the_shifts": "The blank only adds HfO₂ to HfO₂, which should shift nothing, yet its vacuum step lies 0.26 ± 0.05 V from that of the stack with no layer, for an unknown cause. So the zero of these shifts is unsure by about that much, and those from the blank were mostly more negative than the measured ones.", "threshold_shift_of_all_cells_V": {"mean": -0.949, "standard_error": 0.081, "cells": 123, "mean_from_the_stack_with_no_layer": -0.672}, "r2SCAN": {"vacuum_step_hafnia_less_silica_eV": -0.303, "slab_gap_eV": 2.798, "highest_filled_state_shares": {"Si": 0.0, "O": 0.49, "Hf": 0.04, "Ag": 0.29, "Tl": 0.17}, "lowest_empty_state_shares": {"Si": 0.01, "O": 0.34, "Hf": 0.06, "Ag": 0.35, "Tl": 0.24}, "threshold_shift_V": -1.205, "largest_force_left_eV_per_angstrom": 0.451, "dopants": {"Ag": {"effective_coordination_number": 3.19, "oxygen_bond_angstrom": 2.332, "share_of_its_oxygens_on_Si": 0.38, "share_of_its_oxygens_on_Hf": 0.69}, "Tl": {"effective_coordination_number": 3.55, "oxygen_bond_angstrom": 2.641, "share_of_its_oxygens_on_Si": 0.25, "share_of_its_oxygens_on_Hf": 0.75}}, "Si_O_Si_bridges": 46, "oxygens_on_one_Si": 4, "O_O_bonds": 0}, "structure_from_the_learned_potentials": {"cell_angstrom": [10.5, 10.5, 29.0], "elements": "Si O O O O O O Si O Si O O Si O Si Si O O O O O O O Si O Si Si Si O Si O O Si O Si O O O Si Si O O O O O O Si Si O O O O O O Si Si O O O O O Si Si O O O O Si O Si O Si O Hf Hf O Hf Hf Hf O O Hf Hf O O Hf Hf O Hf O O O O O O O Hf O Hf Hf O O O Hf O O O O O O Hf O O Hf O O O Hf O O O Hf O O O Hf O Hf O O O O O O O Hf Hf O Hf Hf O O O O Ag Ag O Tl O O O Tl Tl Ag Ag Tl", "tags": "000101010101000101100110101010011100000101101001111000110010110010111110122221212221221211212122211112212211221111111222222112211121212112212111111111111111", "positions_angstrom": [[4.192, 7.309, 6.373], [10.113, 2.678, 7.049], [5.676, 0.878, 5.251], [4.559, 4.577, 12.308], [7.445, 2.252, 6.757], [4.41, 7.196, 12.346], [2.158, 2.069, 6.528], [5.479, 8.339, 11.839], [2.629, 6.923, 6.146], [1.07, 3.012, 13.949], [1.363, 6.406, 8.474], [2.676, 5.817, 10.823], [7.486, 5.762, 8.708], [6.693, 7.176, 8.594], [5.198, 10.013, 6.07], [8.778, 0.248, 9.841], [8.448, 8.192, 6.507], [7.838, 5.715, 10.324], [9.308, 8.039, 11.128], [10.499, 6.681, 6.106], [5.989, 3.708, 5.383], [3.426, 2.971, 10.694], [1.338, 8.037, 10.411], [3.377, 1.341, 7.323], [0.614, 9.686, 12.305], [1.363, 6.176, 6.846], [1.435, 0.585, 12.404], [5.959, 2.256, 6.133], [5.334, 9.722, 12.627], [1.162, 3.162, 7.209], [6.44, 9.789, 7.091], [8.925, 6.009, 12.713], [1.382, 6.45, 10.095], [10.341, 10.208, 9.934], [8.837, 1.728, 7.354], [5.156, 6.067, 6.014], [8.263, 9.516, 8.91], [6.666, 4.734, 7.754], [5.213, 7.354, 9.211], [0.03, 5.558, 12.637], [4.788, 8.552, 5.467], [4.824, 1.915, 12.702], [5.035, 5.982, 10.064], [4.737, 2.256, 7.234], [8.114, 0.443, 11.259], [1.644, 3.34, 8.765], [6.424, 5.077, 6.159], [4.483, 0.428, 13.342], [4.905, 0.404, 14.882], [2.594, 3.189, 13.321], [0.091, 3.987, 13.06], [8.926, 6.031, 8.024], [8.643, 1.626, 8.962], [3.774, 10.405, 6.739], [3.821, 3.125, 12.264], [8.263, 6.823, 11.461], [4.245, 7.67, 7.971], [7.83, 5.786, 5.659], [5.159, 8.581, 10.269], [1.404, 4.589, 6.523], [0.929, 6.42, 13.647], [0.134, 8.973, 10.912], [8.938, 6.659, 6.514], [8.978, 0.225, 6.742], [0.642, 1.486, 13.494], [2.813, 1.052, 8.821], [0.242, 5.696, 10.991], [2.28, 2.214, 9.828], [1.464, 1.458, 11.025], [4.153, 5.865, 11.421], [6.956, 7.651, 12.03], [8.029, 9.513, 7.299], [4.223, 9.577, 20.047], [9.49, 1.507, 23.322], [4.242, 9.34, 22.221], [0.743, 7.901, 23.746], [5.991, 1.505, 23.323], [0.689, 3.022, 18.28], [9.49, 6.756, 23.321], [4.257, 1.693, 19.681], [2.492, 8.224, 21.929], [7.74, 9.343, 22.224], [2.491, 6.753, 23.318], [4.26, 4.856, 19.962], [0.738, 5.461, 23.688], [0.741, 4.09, 22.22], [9.522, 5.665, 19.566], [7.736, 5.463, 23.695], [2.524, 0.61, 19.528], [0.784, 9.6, 20.152], [7.742, 2.655, 23.748], [2.358, 9.661, 18.035], [5.991, 2.976, 21.933], [5.505, 10.148, 17.836], [7.742, 7.904, 23.749], [4.24, 7.902, 23.747], [7.739, 4.093, 22.222], [9.638, 7.15, 17.971], [6.579, 0.195, 16.022], [5.787, 0.516, 19.658], [6.769, 1.914, 16.983], [2.491, 2.973, 21.927], [4.239, 2.652, 23.747], [4.172, 8.55, 17.953], [7.736, 0.214, 23.697], [9.479, 0.254, 21.737], [9.505, 1.842, 17.933], [2.724, 7.24, 18.611], [0.743, 2.652, 23.746], [2.486, 0.249, 21.736], [2.376, 5.538, 19.58], [7.672, 9.61, 19.999], [7.877, 6.806, 19.802], [6.137, 5.646, 19.568], [1.936, 4.652, 17.838], [8.008, 0.581, 14.739], [0.933, 3.162, 15.52], [0.741, 9.34, 22.22], [9.49, 8.228, 21.933], [5.986, 0.253, 21.737], [0.738, 0.211, 23.69], [4.241, 4.091, 22.22], [2.487, 5.499, 21.735], [6.45, 4.658, 17.833], [7.585, 1.63, 19.644], [5.991, 6.753, 23.322], [5.985, 5.502, 21.735], [7.909, 8.347, 18.421], [2.254, 1.858, 17.904], [0.686, 6.804, 19.969], [4.241, 0.21, 23.692], [9.452, 4.369, 17.987], [5.992, 8.226, 21.933], [4.109, 7.769, 16.127], [9.478, 5.503, 21.736], [7.801, 3.092, 18.223], [9.434, 0.566, 19.616], [9.49, 2.977, 21.933], [2.491, 1.504, 23.32], [0.836, 8.334, 18.656], [4.24, 5.46, 23.691], [5.789, 7.434, 18.608], [0.693, 1.618, 19.848], [0.707, 4.24, 20.05], [8.272, 9.657, 13.129], [5.065, 5.85, 16.53], [9.624, 9.607, 18.254], [8.583, 6.498, 15.633], [7.453, 8.872, 16.547], [7.747, 4.284, 20.057], [2.909, 0.195, 12.978], [10.248, 0.174, 15.783], [7.872, 2.375, 12.762], [2.679, 7.286, 14.652], [1.118, 5.45, 15.885], [3.896, 3.053, 16.726]]}, "structure_after_r2SCAN": {"cell_angstrom": [10.5, 10.5, 29.0], "elements": "Si O O O O O O Si O Si O O Si O Si Si O O O O O O O Si O Si Si Si O Si O O Si O Si O O O Si Si O O O O O O Si Si O O O O O O Si Si O O O O O Si Si O O O O Si O Si O Si O Hf Hf O Hf Hf Hf O O Hf Hf O O Hf Hf O Hf O O O O O O O Hf O Hf Hf O O O Hf O O O O O O Hf O O Hf O O O Hf O O O Hf O O O Hf O Hf O O O O O O O Hf Hf O Hf Hf O O O O Ag Ag O Tl O O O Tl Tl Ag Ag Tl", "tags": "000101010101000101100110101010011100000101101001111000110010110010111110122221212221221211212122211112212211221111111222222112211121212112212111111111111111", "positions_angstrom": [[4.192, 7.309, 6.373], [10.113, 2.678, 7.049], [5.676, 0.878, 5.251], [4.531, 4.59, 12.292], [7.445, 2.252, 6.757], [4.363, 7.216, 12.3], [2.158, 2.069, 6.528], [5.437, 8.351, 11.816], [2.629, 6.923, 6.146], [0.984, 3.048, 13.85], [1.363, 6.406, 8.474], [2.615, 5.775, 10.843], [7.486, 5.762, 8.708], [6.693, 7.176, 8.594], [5.198, 10.013, 6.07], [8.806, 0.242, 9.829], [8.448, 8.192, 6.507], [7.786, 5.693, 10.314], [9.264, 8.018, 11.078], [10.499, 6.681, 6.106], [5.989, 3.708, 5.383], [3.383, 2.96, 10.69], [1.32, 8.007, 10.444], [3.377, 1.341, 7.323], [0.522, 9.71, 12.264], [1.363, 6.176, 6.846], [1.356, 0.602, 12.319], [5.959, 2.256, 6.133], [5.311, 9.752, 12.578], [1.162, 3.162, 7.209], [6.44, 9.789, 7.091], [8.852, 5.972, 12.653], [1.348, 6.428, 10.087], [10.357, 10.163, 9.865], [8.837, 1.728, 7.354], [5.156, 6.067, 6.014], [8.263, 9.516, 8.91], [6.666, 4.734, 7.754], [5.213, 7.354, 9.211], [-0.055, 5.521, 12.501], [4.788, 8.552, 5.467], [4.78, 1.928, 12.649], [4.976, 5.987, 10.044], [4.737, 2.256, 7.234], [8.175, 0.418, 11.263], [1.644, 3.34, 8.765], [6.424, 5.077, 6.159], [4.386, 0.438, 13.234], [4.713, 0.431, 14.788], [2.542, 3.221, 13.3], [0.036, 3.946, 12.872], [8.926, 6.031, 8.024], [8.643, 1.626, 8.962], [3.774, 10.405, 6.739], [3.777, 3.147, 12.253], [8.208, 6.823, 11.428], [4.245, 7.67, 7.971], [7.83, 5.786, 5.659], [5.16, 8.598, 10.241], [1.404, 4.589, 6.523], [0.841, 6.425, 13.441], [0.098, 8.946, 10.886], [8.938, 6.659, 6.514], [8.978, 0.225, 6.742], [0.631, 1.497, 13.452], [2.813, 1.052, 8.821], [0.15, 5.659, 10.862], [2.25, 2.212, 9.816], [1.344, 1.499, 10.957], [4.102, 5.871, 11.408], [6.91, 7.651, 12.01], [8.029, 9.513, 7.299], [4.116, 9.716, 19.449], [9.392, 1.642, 22.751], [4.144, 9.476, 21.65], [0.645, 8.037, 23.174], [5.893, 1.641, 22.751], [0.623, 3.104, 17.59], [9.392, 6.892, 22.75], [4.219, 1.774, 19.02], [2.394, 8.359, 21.357], [7.642, 9.479, 21.653], [2.393, 6.889, 22.747], [4.157, 4.905, 19.4], [0.639, 5.596, 23.116], [0.643, 4.225, 21.648], [9.432, 5.778, 18.993], [7.638, 5.598, 23.123], [2.46, 0.712, 18.95], [0.683, 9.72, 19.571], [7.644, 2.791, 23.177], [2.253, 9.75, 17.461], [5.893, 3.111, 21.362], [5.793, 9.873, 17.485], [7.644, 8.04, 23.177], [4.142, 8.037, 23.176], [7.641, 4.228, 21.651], [9.563, 7.212, 17.341], [6.498, 0.256, 15.685], [5.821, 0.67, 19.081], [6.434, 1.808, 16.954], [2.393, 3.109, 21.356], [4.141, 2.788, 23.175], [4.05, 8.631, 17.476], [7.638, 0.349, 23.126], [9.381, 0.39, 21.166], [9.366, 1.907, 17.357], [2.64, 7.33, 18.094], [0.645, 2.787, 23.175], [2.388, 0.385, 21.165], [2.269, 5.623, 19.036], [7.576, 9.726, 19.479], [7.764, 6.923, 19.165], [6.025, 5.688, 19.0], [1.913, 4.736, 17.299], [7.838, 0.95, 14.45], [0.691, 3.31, 15.374], [0.643, 9.475, 21.649], [9.391, 8.363, 21.362], [5.888, 0.388, 21.165], [0.639, 0.346, 23.118], [4.143, 4.226, 21.648], [2.389, 5.634, 21.164], [6.391, 4.678, 17.293], [7.605, 1.787, 19.295], [5.893, 6.889, 22.75], [5.887, 5.638, 21.164], [7.668, 8.488, 17.878], [2.225, 1.932, 17.303], [0.576, 6.927, 19.404], [4.143, 0.346, 23.121], [9.347, 4.465, 17.415], [5.894, 8.362, 21.362], [4.064, 7.941, 15.615], [9.38, 5.638, 21.164], [7.738, 3.163, 17.786], [9.393, 0.675, 19.079], [9.392, 3.113, 21.362], [2.393, 1.64, 22.748], [0.717, 8.427, 18.09], [4.142, 5.595, 23.12], [5.617, 7.372, 18.002], [0.631, 1.732, 19.212], [0.591, 4.361, 19.46], [8.188, 9.624, 13.135], [4.763, 5.849, 15.892], [9.454, 9.663, 17.745], [7.903, 6.329, 15.328], [7.485, 8.922, 15.848], [7.687, 4.408, 19.504], [2.856, 0.189, 12.769], [10.005, -0.131, 15.332], [7.79, 2.527, 12.486], [2.502, 7.248, 14.456], [0.483, 5.817, 15.76], [3.866, 3.2, 16.352]]}, "run_times": ["melt and quench of 2 cells with the learned potential PET-MAD, 64 runs (156 atoms): 1,989 to 6,281 s each on 4 vCPUs (AMD EPYC, Intel Xeon).", "r²SCAN relaxation, 124 runs (156 atoms): 122 to 889 s each on 16 vCPUs (AMD EPYC, Intel Xeon).", "HSE06 single point, 4 runs (156 atoms): 450 to 810 s each on 16 vCPUs (AMD EPYC, Intel Xeon)."]}